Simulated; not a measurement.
{"formula": "K4YNp3S8", "space_group": "R-3m", "property": "refractive index and optical absorption", "method": {"name": "r²SCAN+rVV10 by independent particles, moved to HSE06's gap, without excitons, local fields, phonons or spin–orbit coupling", "program": "dft", "known_error": "In our test on PbTe, whose gap spin–orbit coupling nearly closes, this method falsely made it a solar cell of 28% efficiency."}, "notes": ["Spin–orbit coupling, which is left out, splits a partly filled f shell, and may change the gap and this spectrum markedly.", "The onsets share the error of HSE06's gap. We have no test on such magnets, and in our tests on four magnetic dioxides of actinides HSE06 missed the measured gap by 0.3 eV on average.", "The remaining notes are on the crystal's structure and ground state.", "A partly filled 5f shell has several states in r²SCAN, and a calculation can end in one that is up to 0.1 eV per atom above the lowest, with another gap and another ranking of the magnetic orders.", "The ground state's moments on neptunium are the spins alone, without the orbital moments that spin–orbit coupling brings. The real moments on neptunium, and their order, may be quite different, or they may vanish.", "r²SCAN puts the filled 5f levels of neptunium too high and the empty ones too low, so the real gap may be much wider than r²SCAN's.", "The ground state's two gaps alone don't show whether spin–orbit coupling has inverted the bands.", "With spin–orbit coupling a gap in r²SCAN+rVV10 is usually too narrow, unless the bands are inverted, so it needn't be nearer the real one than the gap without.", "r²SCAN+rVV10 can choose the wrong magnetic order, or give one to a crystal that really has none."], "caution": "Some of these results are doubtful; see the notes after them.", "values": {"refractive_index_at_long_wavelengths": 2.38, "electronic_permittivity": 5.66, "refractive_index_at_589_nm": 2.62, "refractive_index_at_589_nm_by_polarisation": {"across c": 2.81, "along c": 2.25}, "birefringence_at_long_wavelengths": 0.397, "birefringence_at_589_nm": 0.563, "abbe_number": null, "onset_of_direct_absorption_at_1_per_μm_eV": 1.5, "onset_above_band_gap_eV": 0.05, "onset_of_direct_absorption_at_10_per_μm_eV": 1.97, "direct_absorption_at_589_nm_per_μm": 11, "efficiency_of_an_ideal_solar_cell_0.5_μm_thick_by_direct_absorption_percent": 30.4}, "structure": {"cell": {"a": 8.242, "c": 21.741}, "sites": [["K", "3a", 0, 0, 0], ["K", "9e", 0.5, 0, 0], ["Y", "3b", 0, 0, 0.5], ["Np", "9d", 0.5, 0, 0.5], ["S", "6c", 0, 0, 0.2358], ["S", "18h", 0.1637, 0.8363, 0.5688]], "relaxed_in": "r²SCAN+rVV10", "starting_structure": "a calculated one from the Alexandria database"}, "ground_state": {"method": "r²SCAN+rVV10", "program": "dft", "energy_above_hull_meV_per_atom": 0, "magnetic_order": "ferromagnetic", "kind_of_order_is_decided_in_this_method": false}, "notes_on_the_results": {"notes": ["Spin–orbit coupling takes much of r²SCAN+rVV10's gap, so this spectrum, which lacks it, may be far from the real one.", "Every transition is moved up by 0.87 eV, which makes the least direct gap 1.45 eV, as in HSE06. That is also its band gap. The calculated cell is nearly 4 copies of a smaller one, whose bands it folds together, so the least direct gap here may be an indirect gap of that smaller cell.", "The transition across r²SCAN+rVV10's least direct gap, at Γ in this cell's folded zone, is weak: its Kane energy 2|p|²/m is 0.21 eV, as a mean over polarisations (0.31 across c and 0.00 along c). Several states lie at each end, and the Kane energy is summed over those at one end. The first transition at that point whose mean Kane energy is 1 eV or more lies 0.31 eV higher.", "Some polarisation reaches 1 per μm at 1.48 eV, and at 2.06 eV all of them do, a spread of 0.59 eV. By axis, it is first reached at 1.48 eV across c and 2.06 eV along c.", "Up to 8 eV, the mean ε₂, smoothed by 0.1 eV, has peaks of 4.3 at 2.4 eV and 5.2 at 5.8 eV.", "Light of 589 nm lies above the direct gap, so the index there is the real part of a complex one, which we haven't tested and which can change fast with the wavelength. The mean index doesn't rise from 656 nm to 486, where it is 2.76 and 1.99, so it has no Abbe number.", "Sunlight (AM1.5G) offers 30.8 mA/cm² above the band gap of 1.45 eV, of which a film 500 nm thick on a mirror, with no reflection at its front, absorbs 28.6. With only the radiative loss of a perfect absorber with that gap, a film's efficiency would be 30.4%. That is as uncertain as the absorption near the edge.", "The shift exceeds the gap that it corrects, so the strength of the absorption near the edge is uncertain. Where that absorption is strong, the index is uncertain too, even at long wavelengths. In a magnet one shift for all transitions is crude, and those within an ion's own shell, which colour many such crystals, are missing. With Np, spin–orbit coupling could lower the edge by anything from almost nothing to about 1.2 eV, and no value from this spectrum is corrected for that. If p, d or f levels of Np form a band edge, spin–orbit coupling mixes them, which can brighten a weak or forbidden transition, though not one that parity forbids, and can shrink the spread between polarisations. r²SCAN+rVV10 misplaces the f levels of Np, so the transitions from or to them are unreliable.", "The remaining notes are on the crystal's structure and ground state.", "The magnetic order is undecided, since the lowest states are too close to rank with confidence.", "The gap depends on the order: in r²SCAN+rVV10 and on the same k-points, another state, with opposed spins and no net moment, has a gap that is 0.15 eV wider."]}, "run_times": {"this_property": ["HSE06 single point with band energies, 2 runs (16 atoms, 16 k-points, bands at 2 k-points, spin-polarised): 2.7 to 7.0 min each on 16 vCPUs.", "PBEsol+U single point, 2 runs (16 atoms, 9 k-points, spin-polarised): 22 s to 2.2 min each on 4 vCPUs (Intel Xeon).", "PBEsol+U search for the lowest filling of the orbitals (16 atoms, 9 k-points, spin-polarised, light settings): 1.9 min on 4 vCPUs (Intel Xeon).", "r²SCAN+rVV10 single point with independent-particle optics, 2 runs (16 atoms, 98 k-points, spin-polarised): 1.9 min (1 k-point for the optics, 66 empty bands) and 3.3 min (118 empty bands, k·p interpolation between the k-points) on 16 vCPUs.", "Together these used 4.3 vCPU-hours."]}}